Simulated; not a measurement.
{"formula": "ZnGa9Al2", "space_group": "P4/mmm", "property": "Bader charges", "method": {"name": "r²SCAN, with Bader's analysis of the density", "program": "our DFT code", "known_error": "In our tests on over 100 crystals, our DFT code's and VASP's mean charges of an element differed by 0.01 e in the median, and by about 0.3 e at most, in perchlorates, where our DFT code's match a calculation with all the electrons."}, "notes": ["Sites are numbered by element in the order of the structure's list, and are given only where an element's atoms differ by 0.05 e or more.", "A Bader charge is not an oxidation state: in a salt it's usually smaller, and in an alloy it also counts how the atoms share the space.", "Our own script averages the atoms' charges, and gives any maximum of the density on a bond between two like atoms of a non-metal or metalloid to those atoms.", "Electrons between the atoms, as in an electride, count as an atom's unless the density has a maximum there."], "structure": {"cell": {"a": 5.092, "c": 8.097}, "sites": [["Zn", "1a", 0, 0, 0], ["Ga", "1c", 0.5, 0.5, 0], ["Ga", "2e", 0, 0.5, 0.5], ["Ga", "2h", 0.5, 0.5, 0.3334], ["Ga", "4i", 0, 0.5, 0.1662], ["Al", "2g", 0, 0, 0.3304]], "relaxed_in": "r²SCAN", "starting_structure": "a calculated one from the Alexandria database"}, "values": {"mean_charges_e": {"Zn": -0.11, "Ga": -0.12, "Al": 0.61}, "charges_of_unlike_sites_e": {"Ga1": 0.0, "Ga2": -0.25, "Ga3": 0.0, "Ga4": -0.15}, "mean_basin_volumes_Å3": {"Zn": 16.7, "Ga": 18.2, "Al": 14.8}}, "ground_state": {"method": "r²SCAN", "program": "our DFT code", "energy_above_hull_meV_per_atom": 153, "magnetic_order": "none"}, "run_times": {"this_property": ["Our DFT code, r²SCAN single point with Bader charges (12 atoms, 392 k-points): 66 s on 4 vCPUs (Intel Xeon)."]}}